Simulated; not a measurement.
{"formula": "Cs4PaNp3S12", "space_group": "Im-3m", "property": "band gap", "method": {"name": "HSE06, without phonons or spin–orbit coupling", "program": "dft"}, "notes": ["HSE06 exaggerates a metal's splitting of the spins, and can make a half-metal of one that really has no such gap, or no moments.", "The calculation keeps the crystal's symmetry, so it could miss a gap that needs orbitals or charges to order, or atoms to pair.", "The remaining notes are on the crystal's structure and ground state.", "Few compounds of Pa have been made, so a missing competing phase is likelier than usual.", "A partly filled 5f shell has several states in r²SCAN, and a calculation can end in one that is up to 0.1 eV per atom above the lowest, with another gap and another ranking of the magnetic orders.", "The ground state's moments on neptunium are the spins alone, without the orbital moments that spin–orbit coupling brings. The real moments on neptunium, and their order, may be quite different, or they may vanish.", "r²SCAN puts the filled 5f levels of protactinium and neptunium too high and the empty ones too low, which can close a gap, and then makes its magnetic order unreliable.", "r²SCAN+rVV10 can give a metal moments that are too large, or that the real one lacks, and can choose the wrong order."], "caution": "Some of these results are doubtful; see the notes after them.", "values": {"band_gap_eV": 0.0, "gap_of_one_spin_eV": 2.57}, "structure": {"cell": {"a": 10.454}, "sites": [["Cs", "8c", 0.25, 0.25, 0.25], ["Pa", "2a", 0, 0, 0], ["Np", "6b", 0, 0.5, 0.5], ["S", "12d", 0.25, 0, 0.5], ["S", "12e", 0.2507, 0, 0]], "relaxed_in": "r²SCAN+rVV10", "starting_structure": "a calculated one from the Alexandria database"}, "ground_state": {"method": "r²SCAN+rVV10", "program": "dft", "energy_above_hull_meV_per_atom": 56, "band_gap_eV": 0.0, "band_gap_with_spin_orbit_eV": 0.0, "magnetic_order": "ferromagnetic"}, "notes_on_the_results": {"notes": ["It is a half-metal in HSE06: the minority spin has a gap of 2.57 eV, with the Fermi level about 0.3 eV above the gap's lower edge.", "HSE06's state is the lower of two that were found with the d or f orbitals filled differently, by 19 meV per atom.", "In r²SCAN+rVV10 it is a half-metal too.", "The remaining notes are on the crystal's structure and ground state.", "A distortion to a lower symmetry shifts atoms by up to 0.06 Å, which is averaged out in the structure that is given.", "Spin–orbit coupling takes the ground state's density of states at the Fermi level from 0.21 to 0.30 per eV per atom."], "on_the_method": {"known_error": "In our tests HSE06 and r²SCAN disagreed on which magnets are half-metals, as on Co₂MnSi and Co₂FeSi, and we have no test of one spin's gap against measurement."}}, "run_times": {"this_property": ["HSE06 single point with band energies (20 atoms, 3×3×3 k-mesh, bands at 6 k-points, spin-polarised): 21 min on 16 vCPUs (Intel Xeon).", "HSE06 single point with band energies (20 atoms, 3×3×3 k-mesh, bands at 6 k-points, spin-polarised): 7.0 min on 32 vCPUs (AMD EPYC).", "PBEsol+U single point, 3 runs (20 atoms, 4 k-points, spin-polarised): 22 to 30 s each on 4 vCPUs (AMD EPYC), summing to 75 s.", "PBEsol+U search for the lowest filling of the orbitals (20 atoms, 4 k-points, spin-polarised, light settings): 5.7 min on 4 vCPUs (AMD EPYC).", "Together these used 9.8 vCPU-hours."]}}